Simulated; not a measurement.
{"formula": "Y10Mn13C18", "space_group": "I-43m", "property": "magnetic ground state among collinear orders", "method": {"name": "r²SCAN", "program": "dft", "known_error": "On metals of V to Ni other than oxides and halides in our tests, it told rightly whether a magnet has a net moment or is an antiferromagnet in 82 of 96, made strong magnets' net moments 14% too large on average, and gave moments to 13 of 22 that have no magnetic order. Its competing phases and elements may have used one too. Put on one zero, their energies agreed within 0.13 meV per atom in nine of ten, but about one magnetic run in fifty ended in another state."}, "notes": ["The moments are spins alone, and a site's is that within a sphere whose radius is about 0.4 of its atom's shortest bond.", "A label such as Mn1 counts that element's sites, in the structure's order.", "Moments that are too large can reverse the polarisation's sign, as they do in iron.", "In our tests r²SCAN made most magnetic metals' net moments too large, a few by over half. A weak moment can be several times too large, and even a large one may not be real."], "caution": "Some of these results are doubtful; see the notes after them.", "structure": {"cell": {"a": 10.17}, "sites": [["Y", "8c", 0.2053, 0.2053, 0.2053], ["Y", "12d", 0.25, 0.5, 0], ["Mn", "2a", 0, 0, 0], ["Mn", "24g", 0.0782, 0.0782, 0.7377], ["C", "12e", 0.4317, 0, 0], ["C", "24g", 0.2428, 0.2428, 0.4613]], "relaxed_in": "r²SCAN", "starting_structure": "a calculated one from the Materials Project"}, "values": {"magnetic_order": "ferrimagnetic", "kind_of_order_is_decided_in_this_method": false, "net_moment_μB_per_formula_unit": 5.03, "magnetisation_T": 0.11, "site_moments_μB": {"Mn1": 4.18, "Mn2": {"from": -1.6, "to": 1.76}, "C2": [0.12, -0.12, 0.01]}, "spin_polarisation_at_fermi_level_percent": -6, "list_of_orders": [{"order": "spins opposed in all of the Mn2–Mn2 pairs at 2.25 Å, 2/3 at 2.65 Å, half of the Mn1–Mn2 pairs at 2.89 Å and 2/3 of the Mn2–Mn2 pairs at 5.02 Å", "energy_meV_per_magnetic_atom": -142}, {"order": "the ground state's order (spins opposed in all of the Mn2–Mn2 pairs at 2.25 Å, half at 2.65 Å, half of the Mn1–Mn2 pairs at 2.89 Å and half of the Mn2–Mn2 pairs at 5.02 Å)", "energy_meV_per_magnetic_atom": -142}, {"order": "spins opposed in all of the Mn2–Mn2 pairs at 2.25 Å, 2/3 at 2.65 Å, half of the Mn1–Mn2 pairs at 2.89 Å and 1/3 of the Mn2–Mn2 pairs at 5.02 Å", "energy_meV_per_magnetic_atom": -137}, {"order": "parallel spins", "energy_meV_per_magnetic_atom": 0}]}, "ground_state": {"method": "r²SCAN", "program": "dft", "energy_above_hull_meV_per_atom": 0}, "notes_on_the_results": {"notes": ["By their coarse meshes of k-points, the list's energies can be several meV off.", "The polarisation is averaged over about 0.1 eV, and is negative since it favours the minority spin.", "The magnetic order is undecided, since most of the net moment is that of Mn spins, alone or in chains or layers, on which the other spins' couplings largely cancel, and no order was obtained that differs only in that these alternate. The values are for the one that ends lowest. Spins are opposed in all of the Mn2–Mn2 pairs at 2.25 Å and in half at 2.65 Å.", "This is the lowest state found from 51 collinear starts. The list's distances and energies, per Mn, are from rougher runs with fewer k-points, on one structure close to the final one. With the two compared states relaxed and with the full k-points, this state lies 87 meV per Mn below the state whose large Mn spins are parallel. The order that is lowest in the list ends 4.3 meV per Mn above this one. The list leaves out further states, from −130 up.", "By our own fit to the orders' energies, the couplings compete. So a non-collinear order, which this search leaves out, may be lower.", "In its magnetic order, a distortion shifts atoms by up to 0.06 Å, which is averaged out in the structure that is given."]}}